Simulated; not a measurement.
{"formula": "C16H20AuN4NaO4S6", "space_group": "P-1", "property": "electric field gradients and quadrupole couplings", "method": {"name": "r²SCAN+rVV10", "program": "dft", "known_error": "These runs use's own PAW data, which differ from the ground state's."}, "notes": ["The gradients are for atoms at rest. Vzz is the tensor's principal value of largest size. A coupling is the size of eQVzz/h, for the isotope's tabulated quadrupole moment Q (Stone, IAEA, INDC(NDS)-0833, 2021). A site's number counts its element's sites in the structure's order.", "Spin–orbit coupling is left out, which can move the gradients at and beside Au. In our tests it moved some heavy elements' by next to nothing, and Bi's in Bi₂Se₃ by over half.", "Our tests had no ²H, and no ¹⁴N in a molecule. Where water or a CH₃, NH₃ or NH₄ group turns, a measured coupling is an average, and can be far smaller.", "The remaining notes are on the crystal's structure and ground state.", "In our tests on compounds of Rh, Ir, Pd, Pt or Au with oxygen or a halogen, the gap in r²SCAN+rVV10 was typically 30 to 50% narrower than HSE06's, which may itself be too wide."], "caution": "Some of these results are doubtful; see the notes after them.", "structure": {"cell": {"a": 7.26, "b": 9.083, "c": 9.941, "alpha": 64.23, "beta": 77.7, "gamma": 87.15}, "sites": [["Na", "1a", 0, 0, 0], ["Au", "1b", 0, 0, 0.5], ["C", "2i", 0.0169, 0.5554, 0.3088], ["C", "2i", 0.053, 0.3911, 0.3673], ["C", "2i", 0.163, 0.669, 0.2762], ["C", "2i", 0.2003, 0.3524, -0.0014], ["C", "2i", 0.2348, 0.3365, 0.3989], ["C", "2i", 0.3249, 0.7914, 0.8897], ["C", "2i", 0.3456, 0.6144, 0.3064], ["C", "2i", 0.3794, 0.4466, 0.3698], ["O", "2i", 0.1993, 0.2135, 0.9678], ["O", "2i", 0.2647, 0.9548, 0.845], ["N", "2i", 0.1554, 0.833, 0.213], ["N", "2i", 0.4709, 0.7389, 0.2652], ["H", "2i", 0.1214, 0.4028, 0.711], ["H", "2i", 0.1075, 0.3217, 0.1099], ["H", "2i", 0.1486, 0.4597, 0.9122], ["H", "2i", 0.2043, 0.7041, 0.931], ["H", "2i", 0.2613, 1.0039, 0.7369], ["H", "2i", 0.3011, 0.2299, 0.8798], ["H", "2i", 0.342, 0.3837, 0.0032], ["H", "2i", 0.3989, 0.7636, 0.982], ["H", "2i", 0.4221, 0.779, 0.7952], ["H", "2i", 0.5157, 0.4045, 0.3954], ["S", "2i", 0.1299, 0.7467, 0.5996], ["S", "2i", 0.2829, 0.1283, 0.4722], ["S", "2i", 0.3613, 0.9072, 0.1967]], "relaxed_in": "r²SCAN+rVV10", "starting_structure": "a measured one from the Crystallography Open Database"}, "values": {"sites": {"Na": {"Vzz_1e21_V_per_m2": 0.49, "asymmetry": 0.79, "isotope": "23Na", "quadrupole_coupling_size_MHz": 1.24, "highest_NQR_line_MHz": 0.683}, "Au": {"Vzz_1e21_V_per_m2": 18.5, "asymmetry": 0.68, "Vzz_axis": "at 90° to its shortest bond (to S)", "isotope": "197Au", "quadrupole_coupling_size_MHz": 245, "highest_NQR_line_MHz": 132}, "C1": {"Vzz_1e21_V_per_m2": 1.86, "asymmetry": 0.21}, "C2": {"Vzz_1e21_V_per_m2": -2.38, "asymmetry": 0.54}, "C3": {"Vzz_1e21_V_per_m2": -2.37, "asymmetry": 0.89}, "C4": {"Vzz_1e21_V_per_m2": 3.94, "asymmetry": 0.12}, "C5": {"Vzz_1e21_V_per_m2": -2.42, "asymmetry": 0.5}, "C6": {"Vzz_1e21_V_per_m2": 4.08, "asymmetry": 0.04}, "C7": {"Vzz_1e21_V_per_m2": -2.38, "asymmetry": 0.89}, "C8": {"Vzz_1e21_V_per_m2": 1.98, "asymmetry": 0.25}, "O1": {"Vzz_1e21_V_per_m2": -16.4, "asymmetry": 0.94, "isotope": "17O", "quadrupole_coupling_size_MHz": 10.1, "highest_NQR_line_MHz": 2.71}, "O2": {"Vzz_1e21_V_per_m2": -16.5, "asymmetry": 0.95, "isotope": "17O", "quadrupole_coupling_size_MHz": 10.2, "highest_NQR_line_MHz": 2.72}, "N1": {"Vzz_1e21_V_per_m2": -6.84, "asymmetry": 0.36, "isotope": "14N", "quadrupole_coupling_size_MHz": 3.38, "highest_NQR_line_MHz": 2.84}, "N2": {"Vzz_1e21_V_per_m2": -6.66, "asymmetry": 0.38, "isotope": "14N", "quadrupole_coupling_size_MHz": 3.29, "highest_NQR_line_MHz": 2.78}, "H1": {"Vzz_1e21_V_per_m2": 2.78, "asymmetry": 0.08, "isotope": "2H", "quadrupole_coupling_size_MHz": 0.192, "highest_NQR_line_MHz": 0.148}, "H2": {"Vzz_1e21_V_per_m2": 2.6, "asymmetry": 0.09, "isotope": "2H", "quadrupole_coupling_size_MHz": 0.18, "highest_NQR_line_MHz": 0.139}, "H3": {"Vzz_1e21_V_per_m2": 2.55, "asymmetry": 0.09, "isotope": "2H", "quadrupole_coupling_size_MHz": 0.176, "highest_NQR_line_MHz": 0.136}, "H4": {"Vzz_1e21_V_per_m2": 2.61, "asymmetry": 0.09, "isotope": "2H", "quadrupole_coupling_size_MHz": 0.181, "highest_NQR_line_MHz": 0.14}, "H5": {"Vzz_1e21_V_per_m2": 3.64, "asymmetry": 0.16, "isotope": "2H", "quadrupole_coupling_size_MHz": 0.252, "highest_NQR_line_MHz": 0.199}, "H6": {"Vzz_1e21_V_per_m2": 3.35, "asymmetry": 0.16, "isotope": "2H", "quadrupole_coupling_size_MHz": 0.232, "highest_NQR_line_MHz": 0.183}, "H7": {"Vzz_1e21_V_per_m2": 2.6, "asymmetry": 0.1, "isotope": "2H", "quadrupole_coupling_size_MHz": 0.18, "highest_NQR_line_MHz": 0.139}, "H8": {"Vzz_1e21_V_per_m2": 2.66, "asymmetry": 0.09, "isotope": "2H", "quadrupole_coupling_size_MHz": 0.184, "highest_NQR_line_MHz": 0.142}, "H9": {"Vzz_1e21_V_per_m2": 2.58, "asymmetry": 0.1, "isotope": "2H", "quadrupole_coupling_size_MHz": 0.178, "highest_NQR_line_MHz": 0.138}, "H10": {"Vzz_1e21_V_per_m2": 2.71, "asymmetry": 0.09, "isotope": "2H", "quadrupole_coupling_size_MHz": 0.187, "highest_NQR_line_MHz": 0.145}, "S1": {"Vzz_1e21_V_per_m2": -18.5, "asymmetry": 0.91, "isotope": "33S", "quadrupole_coupling_size_MHz": 31.1, "highest_NQR_line_MHz": 17.6}, "S2": {"Vzz_1e21_V_per_m2": -17.5, "asymmetry": 0.97, "isotope": "33S", "quadrupole_coupling_size_MHz": 29.3, "highest_NQR_line_MHz": 16.8}, "S3": {"Vzz_1e21_V_per_m2": 20.6, "asymmetry": 0.11, "isotope": "33S", "quadrupole_coupling_size_MHz": 34.5, "highest_NQR_line_MHz": 17.3}}}, "ground_state": {"method": "r²SCAN+rVV10", "program": "dft", "energy_above_hull_meV_per_atom": 215, "magnetic_order": "none"}, "notes_on_the_results": {"notes": ["By Löwdin's projections in the DFT code, Au's d orbitals hold 9.33 electrons, and dxy + dx²−y² − (dxz + dyz)/2 − dz² is −0.50, with z along the axis of Vzz. These counts move charge from anions to cations, so they compare only between sites with like neighbours, and to about 0.03 electron. A positive imbalance makes Vzz more positive, but uneven p orbitals, which aren't counted, often outweigh it.", "The gradient at Au is less sure than the known error says. Those of linear gold(I) were 11 to 38% too small, and those of square-planar gold(III) up to 1.9 mm/s off, most of all where the measured one is near zero.", "Where the asymmetry is near 1, Vzz's sign and axis say little."]}, "run_times": {"this_property": ["r²SCAN+rVV10 single point with electric field gradients (52 atoms, 80 k-points): 51 s on 4 vCPUs (Intel Xeon).", "r²SCAN+rVV10 single point (52 atoms, 80 k-points): 42 s on 16 vCPUs (AMD EPYC).", "Together these used 15 vCPU-minutes."]}}